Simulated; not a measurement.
{"formula": "C32H16F12N6O4S8Zn", "space_group": "P-1", "property": "electric field gradients and quadrupole couplings", "method": {"name": "r²SCAN+rVV10", "program": "dft", "known_error": "In our tests on 74 crystals, 83 quadrupole couplings of various elements lay typically 10% from the measured ones, and within 25% four times in five, though small ones can be far off."}, "notes": ["The gradients are for atoms at rest. Vzz is the tensor's principal value of largest size. A coupling is the size of eQVzz/h, for the isotope's tabulated quadrupole moment Q (Stone, IAEA, INDC(NDS)-0833, 2021). A site's number counts its element's sites in the structure's order.", "Our tests had no ²H, and no ¹⁴N in a molecule. Where water or a CH₃, NH₃ or NH₄ group turns, a measured coupling is an average, and can be far smaller."], "caution": "Some of these results are doubtful; see the notes after them.", "structure": {"cell": {"a": 8.759, "b": 9.146, "c": 13.214, "alpha": 74.65, "beta": 79.63, "gamma": 70.11}, "sites": [["Zn", "1a", 0, 0, 0], ["C", "2i", 0.009, 0.7239, 0.8724], ["C", "2i", 0.0469, 0.2743, 0.4735], ["C", "2i", 0.0538, 0.7074, 0.1844], ["C", "2i", 0.1293, 0.2222, 0.0597], ["C", "2i", 0.1152, 0.1398, 0.5449], ["C", "2i", 0.1328, 0.3695, 0.399], ["C", "2i", 0.137, 0.5882, 0.2648], ["C", "2i", 0.1413, 0.7842, 0.8525], ["C", "2i", 0.1909, 0.8278, 0.4247], ["C", "2i", 0.2673, 0.2972, 0.043], ["C", "2i", 0.2823, 0.7845, 0.1253], ["C", "2i", 0.2937, 0.7069, 0.7835], ["C", "2i", 0.3398, 0.845, 0.3877], ["C", "2i", 0.3636, 0.6658, 0.2048], ["C", "2i", 0.3533, 0.2338, 0.6713], ["C", "2i", 0.4177, 0.0967, 0.7389], ["O", "2i", 0.1585, 0.1216, 0.0045], ["O", "2i", 0.1564, 0.8959, 0.8837], ["N", "2i", 0.0517, 0.4937, 0.3338], ["N", "2i", 0.1264, 0.8045, 0.1159], ["N", "2i", 0.2928, 0.5685, 0.2742], ["H", "2i", 0.0149, 0.6316, 0.8337], ["H", "2i", 0.0717, 0.2774, 0.8246], ["H", "2i", 0.2448, 0.0906, 0.5529], ["H", "2i", 0.2651, 0.3349, 0.3989], ["H", "2i", 0.2264, 0.307, 0.6742], ["H", "2i", 0.3402, 0.8646, 0.0697], ["H", "2i", 0.3506, 0.0387, 0.8051], ["H", "2i", 0.4895, 0.6507, 0.2123], ["S", "2i", 0.0101, 0.9593, 0.3742], ["S", "2i", 0.1656, 0.6686, 0.5275], ["S", "2i", 0.3751, 1.0017, 0.2868], ["S", "2i", 0.4819, 0.3, 0.566], ["F", "2i", 0.2474, 0.3954, 0.1069], ["F", "2i", 0.2778, 0.3813, 0.943], ["F", "2i", 0.2847, 0.582, 0.7533], ["F", "2i", 0.3205, 0.8142, 0.6956], ["F", "2i", 0.412, 0.1836, 0.057], ["F", "2i", 0.4246, 0.6583, 0.8373]], "relaxed_in": "r²SCAN+rVV10", "starting_structure": "a measured one from the Crystallography Open Database"}, "values": {"sites": {"Zn": {"Vzz_1e21_V_per_m2": 2.79, "asymmetry": 0.34, "isotope": "67Zn", "quadrupole_coupling_size_MHz": 8.22, "highest_NQR_line_MHz": 2.41}, "C1": {"Vzz_1e21_V_per_m2": -0.76, "asymmetry": 0.33}, "C2": {"Vzz_1e21_V_per_m2": -2.1, "asymmetry": 0.35}, "C3": {"Vzz_1e21_V_per_m2": 2.58, "asymmetry": 0.69}, "C4": {"Vzz_1e21_V_per_m2": 3.32, "asymmetry": 0.63}, "C5": {"Vzz_1e21_V_per_m2": -2.4, "asymmetry": 0.48}, "C6": {"Vzz_1e21_V_per_m2": 3.44, "asymmetry": 0.28}, "C7": {"Vzz_1e21_V_per_m2": 2.24, "asymmetry": 0.7}, "C8": {"Vzz_1e21_V_per_m2": 3.43, "asymmetry": 0.58}, "C9": {"Vzz_1e21_V_per_m2": 2.53, "asymmetry": 0.37}, "C10": {"Vzz_1e21_V_per_m2": -4.24, "asymmetry": 0.01}, "C11": {"Vzz_1e21_V_per_m2": 2.67, "asymmetry": 0.98}, "C12": {"Vzz_1e21_V_per_m2": -4.16, "asymmetry": 0.04}, "C13": {"Vzz_1e21_V_per_m2": 2.37, "asymmetry": 0.2}, "C14": {"Vzz_1e21_V_per_m2": 3.34, "asymmetry": 0.58}, "C15": {"Vzz_1e21_V_per_m2": -2.26, "asymmetry": 0.26}, "C16": {"Vzz_1e21_V_per_m2": -2.34, "asymmetry": 0.37}, "O1": {"Vzz_1e21_V_per_m2": -13.4, "asymmetry": 0.52, "isotope": "17O", "quadrupole_coupling_size_MHz": 8.29, "highest_NQR_line_MHz": 2.37}, "O2": {"Vzz_1e21_V_per_m2": -13.6, "asymmetry": 0.45, "isotope": "17O", "quadrupole_coupling_size_MHz": 8.41, "highest_NQR_line_MHz": 2.43}, "N1": {"Vzz_1e21_V_per_m2": -8.29, "asymmetry": 0.01, "Vzz_axis": "at 55° to its shortest bond (to C)", "isotope": "14N", "quadrupole_coupling_size_MHz": 4.1, "highest_NQR_line_MHz": 3.09}, "N2": {"Vzz_1e21_V_per_m2": -7.86, "asymmetry": 0.41, "Vzz_axis": "at 59° to its shortest bond (to C)", "isotope": "14N", "quadrupole_coupling_size_MHz": 3.88, "highest_NQR_line_MHz": 3.31}, "N3": {"Vzz_1e21_V_per_m2": -10.2, "asymmetry": 0.36, "Vzz_axis": "at 58° to its shortest bond (to C)", "isotope": "14N", "quadrupole_coupling_size_MHz": 5.03, "highest_NQR_line_MHz": 4.22}, "H1": {"Vzz_1e21_V_per_m2": 2.89, "asymmetry": 0.13, "isotope": "2H", "quadrupole_coupling_size_MHz": 0.2, "highest_NQR_line_MHz": 0.156}, "H2": {"Vzz_1e21_V_per_m2": 2.79, "asymmetry": 0.07, "isotope": "2H", "quadrupole_coupling_size_MHz": 0.193, "highest_NQR_line_MHz": 0.148}, "H3": {"Vzz_1e21_V_per_m2": 2.86, "asymmetry": 0.07, "isotope": "2H", "quadrupole_coupling_size_MHz": 0.198, "highest_NQR_line_MHz": 0.152}, "H4": {"Vzz_1e21_V_per_m2": 2.64, "asymmetry": 0.05, "isotope": "2H", "quadrupole_coupling_size_MHz": 0.182, "highest_NQR_line_MHz": 0.139}, "H5": {"Vzz_1e21_V_per_m2": 2.76, "asymmetry": 0.09, "isotope": "2H", "quadrupole_coupling_size_MHz": 0.19, "highest_NQR_line_MHz": 0.147}, "H6": {"Vzz_1e21_V_per_m2": 2.82, "asymmetry": 0.08, "isotope": "2H", "quadrupole_coupling_size_MHz": 0.195, "highest_NQR_line_MHz": 0.15}, "H7": {"Vzz_1e21_V_per_m2": 2.79, "asymmetry": 0.09, "isotope": "2H", "quadrupole_coupling_size_MHz": 0.193, "highest_NQR_line_MHz": 0.149}, "H8": {"Vzz_1e21_V_per_m2": 2.79, "asymmetry": 0.06, "isotope": "2H", "quadrupole_coupling_size_MHz": 0.193, "highest_NQR_line_MHz": 0.147}, "S1": {"Vzz_1e21_V_per_m2": 18.5, "asymmetry": 0.78, "isotope": "33S", "quadrupole_coupling_size_MHz": 31.1, "highest_NQR_line_MHz": 17.1}, "S2": {"Vzz_1e21_V_per_m2": -22.2, "asymmetry": 0.86, "isotope": "33S", "quadrupole_coupling_size_MHz": 37.3, "highest_NQR_line_MHz": 20.8}, "S3": {"Vzz_1e21_V_per_m2": -20.5, "asymmetry": 0.96, "isotope": "33S", "quadrupole_coupling_size_MHz": 34.5, "highest_NQR_line_MHz": 19.7}, "S4": {"Vzz_1e21_V_per_m2": -20.2, "asymmetry": 0.98, "isotope": "33S", "quadrupole_coupling_size_MHz": 33.9, "highest_NQR_line_MHz": 19.5}, "F1": {"Vzz_1e21_V_per_m2": 27.1, "asymmetry": 0.04}, "F2": {"Vzz_1e21_V_per_m2": 27.1, "asymmetry": 0.02}, "F3": {"Vzz_1e21_V_per_m2": 27.3, "asymmetry": 0.02}, "F4": {"Vzz_1e21_V_per_m2": 27.3, "asymmetry": 0.02}, "F5": {"Vzz_1e21_V_per_m2": 27.4, "asymmetry": 0.04}, "F6": {"Vzz_1e21_V_per_m2": 27.5, "asymmetry": 0.05}}}, "ground_state": {"method": "r²SCAN+rVV10", "program": "dft", "energy_above_hull_meV_per_atom": 341, "magnetic_order": "none"}, "notes_on_the_results": {"notes": ["By Löwdin's projections, N1's p orbital along the axis of Vzz holds 1.60 electrons, and the two across it 1.17 each on average; N2's p orbital along the axis of Vzz holds 1.60 electrons, and the two across it 1.17 each on average; N3's p orbital along the axis of Vzz holds 1.62 electrons, and the two across it 1.13 each on average. These counts move charge from anions to cations, so they compare only between sites with like neighbours, and to about 0.03 electron. In our tests such counts followed large changes of a gradient, but not always those of about 10%.", "Where the asymmetry is near 1, Vzz's sign and axis say little.", "The remaining notes are on the crystal's structure and ground state.", "The crystal's relaxation moved far from the starting structure.", "Its volume ends 8% smaller and its cell's b ends 8% shorter than in the measured structure from which it began. The calculation leaves out thermal and zero-point expansion.", "In our tests on crystals of molecules, so narrow a gap in r²SCAN+rVV10 was typically 25 to 40% narrower than HSE06's, which may itself be too narrow."]}, "run_times": {"this_property": ["r²SCAN+rVV10 single point with electric field gradients (79 atoms, 48 k-points): 67 s on 16 vCPUs (Intel Xeon).", "r²SCAN+rVV10 single point (79 atoms, 48 k-points): 1.9 min on 16 vCPUs (Intel Xeon).", "Together these used 47 vCPU-minutes."]}}